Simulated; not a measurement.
{"formula": "PtBi2", "space_group": "P31m", "property": "orbital make-up of the electronic states", "method": {"name": "r²SCAN+rVV10, with Löwdin's projections of the states", "program": "our DFT code", "known_error": "In our tests on 61 crystals, our DFT code and VASP agreed within 0.05 eV on a centre and 1 point on a share nine times in ten, but another choice of orbitals often changes a share by 10 to 60% of itself, and typically moves a centre by 0.1 eV, or by 0.3 for an early metal's d and 0.7 for a metal's p."}, "notes": ["Our DFT code projects the states on free atoms' orbitals, made orthogonal by Löwdin's method, and our own script averages over energy, so counts and shares are approximate.", "A shell's centre is the mean energy of the middle 80% of its filled states, over all its element's atoms, and its marks are the means around their 10% and 90% points. Its count includes its share of the bonds, so a formally empty shell has one too.", "Energies are from the Fermi level, and states are counted down to −12 eV, or −17 for Bi 6s and Bi 6p. A shell may have gaps between its marks, so its centre is a mean and needn't be a level. Weight in a distant band can pull a mark far out, and the centre too.", "Densities of states are of both spins, and are converged to about 5%, except beside narrow peaks and in dips. Those at the Fermi level are averaged over about 0.1 eV, so beside a steep edge they take in its tail.", "The rest of the states lies in shells that aren't named, such as most elements' outer s, or in no orbital, as between the atoms. Most metals' empty p shells aren't projected on, so their neighbours' counts and shares take in part of that weight.", "These states are calculated without spin–orbit coupling, which would split Bi 6p and Pt 5d.", "The remaining notes are on the crystal's structure and ground state.", "A real form can lie above another if it is made at high pressure or temperature. DFT can also misrank two forms, as r²SCAN puts rutile above anatase, and hcp Co above bcc."], "structure": {"cell": {"a": 6.596, "c": 6.213}, "sites": [["Pt", "3c", 0.2652, 0, 0], ["Bi", "1a", 0, 0, 0.3385], ["Bi", "2b", "1/3", "2/3", 0.2174], ["Bi", "3c", 0.6123, 0, 0.729]], "relaxed_in": "r²SCAN+rVV10", "starting_structure": "a calculated one from the Materials Project"}, "values": {"filled_shells": {"Pt 5d": {"electrons_per_atom": 9.0, "centre_eV": -3.68, "lower_mark_eV": -5.2, "upper_mark_eV": -2.0}, "Bi 6s": {"electrons_per_atom": 1.9, "centre_eV": -11.03, "lower_mark_eV": -12.6, "upper_mark_eV": -5.4}, "Bi 6p": {"electrons_per_atom": 3.1, "centre_eV": -3.23, "lower_mark_eV": -6.6, "upper_mark_eV": -0.7}}, "states_at_the_fermi_level_per_eV_per_atom": 0.3, "mean_states_per_eV_per_atom_in_ranges_from_the_fermi_level": {"−1.5 to 0 eV": 0.5, "−0.3 to 0 eV": 0.39, "0 to 0.3 eV": 0.4, "0 to 1.5 eV": 0.46}, "shares_at_the_fermi_level_percent": {"Bi 6p": 73, "Pt 5d": 16, "Bi 6s": 5, "the rest": 6}, "states_at_the_fermi_level_per_eV_per_atom_of_its_element": {"Pt 5d": 0.15, "Bi 6s": 0.021, "Bi 6p": 0.33}}, "ground_state": {"method": "r²SCAN+rVV10", "program": "our DFT code", "energy_above_hull_meV_per_atom": 51, "magnetic_order": "none"}, "notes_on_the_results": {"notes": ["Within 1.5 eV of the Fermi level the density of states, per eV and atom and averaged over about 0.1 eV, is highest (0.72) at +1.15 eV. Within 1.5 eV of the Fermi level it is lowest (0.30) at +0.05 eV.", "The remaining notes are on the crystal's structure and ground state.", "The crystal lies 51 meV per atom above another structure of this formula, one from the Materials Project in space group Pbca."]}, "run_times": {"this_property": ["Our DFT code, r²SCAN+rVV10 single point with density of states (9 atoms, 6×6×6 k-mesh, 1,584-point k-mesh for the density of states): 36 s on 16 vCPUs (AMD EPYC)."]}}